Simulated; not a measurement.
{"formula": "Ta4CoAs", "space_group": "P4/mcc", "property": "optical response and colour of a metal", "method": {"name": "r²SCAN", "program": "dft", "known_error": "In our tests on 21 metals, its reflectance near 633 nm missed the measured one by 4 percentage points in the median, but by 19 to 28 in copper, TiN and AuAl₂, and in an earlier test by 38 in VN."}, "notes": ["The spectrum is that of independent particles, without local fields or spin–orbit coupling. The free electrons' damping isn't calculated, but taken as 0.1 eV. The transitions between bands are smeared by 0.1 eV, and their lifetimes, which would smooth peaks and dips, are left out.", "A reflectance is a flat surface's at normal incidence, and the colour is that of its mirror reflection in daylight. They and ε are means over polarisations. The film is free-standing and has that mean ε, and the sunlight is AM1.5G. The sphere is far smaller than the wavelength, and a value for a range is a mean over photon energy.", "The lowest plasmon is taken as the first energy at which ε₁ rises through zero with an ε₂ under 2, or under 5 if that zero is sharp. The strongest peak of energy loss can lie far higher. Over 8 eV ε₁ often grazes zero, so the plasmon can be many eV wide, and another zero could have counted. Its energy hasn't been tested against measurement.", "The remaining notes are on the crystal's structure and ground state.", "r²SCAN puts the magnetic metals Cr, Fe and Co too low in energy beside many of their compounds, so one that has been made can seem unstable, most of all where that element is among its competing phases."], "values": {"unscreened_plasma_energy_of_free_electrons_eV": 2.09, "least_unscreened_plasma_energy_over_polarisations_eV": 1.92, "polarisation_of_plasmon_and_onset": "along c", "lowest_plasmon_eV": 21.25, "interband_onset_eV": null, "reflectance_percent": {"450 nm": 55, "550 nm": 55, "633 nm": 56, "650 nm": 57}, "permittivity_at_633_nm": {"ε1": 7.8, "ε2": 29}, "interband_ε2": {"0.5 eV": 71, "0.75 eV": 44, "1 eV": 34, "1.25 eV": 35, "1.5 eV": 31, "2 eV": 28, "3 eV": 22, "5 eV": 14}, "colour_CIELAB": {"L*": 79, "a*": 0, "b*": 0, "C*": 0}, "sunlight_absorbed_by_an_opaque_piece_percent": 43, "daylight_through_a_10_nm_film_percent": 16, "width_of_hyperbolic_range_eV": 0.0, "absorption_of_a_small_sphere_in_water_um2_per_um3": {"400 to 700 nm": 9.4, "700 to 1350 nm": 3.5}, "mean_interband_ε2_from_800_to_2500_nm": 40}, "structure": {"cell": {"a": 6.194, "c": 5.041}, "sites": [["Ta", "8m", 0.1472, 0.3277, 0], ["Co", "2a", 0, 0, 0.25], ["As", "2c", 0.5, 0.5, 0.25]], "relaxed_in": "r²SCAN", "starting_structure": "a calculated one from the Alexandria database"}, "ground_state": {"method": "r²SCAN", "program": "dft", "energy_above_hull_meV_per_atom": 74, "magnetic_order": "none"}, "notes_on_the_results": {"notes": ["The free electrons' plasma energy is 2.09 eV (1.9 across c and 2.4 along c). The plasmon is given for light polarised along c, where the crystal conducts best. That polarisation's ε₁ first rises through zero at 0.22 eV, but with an ε₂ of 187 that is too damped to count as a plasmon. The lowest zero that is sharp, or has little loss, is the plasmon at 21.25 eV.", "For light polarised along c, the ε₂ of the transitions between bands is already over 1 at 0.3 eV, the lowest energy that is looked at, so no onset is given. A clear window, in which it stays under 1 just above the plasmon, is looked for only where the plasmon lies under 5 eV.", "The absorption of a small sphere of it in water has no strong, clear peak between 0.5 and 5 eV, but rises to 39 μm² per μm³ by 5 eV. The sphere's plasmon needs ε₁ near −3.5 and a small ε₂.", "From 2.77 eV to 3.42 eV, ε₁ is negative for one polarisation and positive for another, and that is the widest of several such stretches. But to count as hyperbolic it has to be larger in size than ε₂ in both, and no such range is 0.05 eV wide. Within that stretch it comes nearest at 2.97 eV, where ε is 3.4 + 20i across c and −4.6 + 26i along c.", "The remaining notes are on the crystal's structure and ground state.", "The crystal lies 74 meV per atom above another structure of this formula, one built by analogy with a form of Ta₄CoSi, in space group I422."]}, "run_times": {"this_property": ["r²SCAN single point with independent-particle optics (12 atoms, 300 k-points, 150-point k-mesh for the optics, 195 bands, k·p interpolation between the k-points): 2.9 min on 4 vCPUs (Intel Xeon)."]}}